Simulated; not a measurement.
{"material": "amorphous Hf₅₃Zr₄₇ oxide", "family": "amorphous high-κ oxides", "design": {"base": "Zr", "second": "Hf", "second_percent": 53, "third": null, "third_percent": 0, "fourth": null, "fourth_percent": 0, "nitrogen": 0}, "nominal_atomic_percent": {"Hf": 17.67, "O": 66.67, "Zr": 15.67}, "method": "One cell of this glass, which learned potentials quenched from the melt and DFT then relaxed. One cell's values scatter about the glass's. Springs kept the hot anions from pairing. So fast a quench leaves more disorder than a real glass has, and the composition may really crystallise or unmix. VASP then calculated the cells in r²SCAN+rVV10 at one k-point, without spin. A cell counts as relaxed if no force is over 0.15 eV/Å. A learned potential proposes how the ions follow a strain or a field, and directions in which it slides are pinned. That can leave one cell's modulus a fifth too high. The moduli are Voigt's averages, an upper bound. Neighbours are counted within 1.32 times the cation's usual distance to its three nearest anions, and their means are over the cations. The mean bond length averages each kind of bond's median. The formation energy is from the elements' crystals and molecules, whose runs had their own cutoff and k-meshes, with no correction. The electrons' responses are plain r²SCAN's. The spectrum is of independent electrons on a finer mesh, with the empty bands raised by HSE06's shift. Tauc's line is fitted where α is 30,000 to 200,000 per cm, and no gap is given where it ends well below the cells' lowest transitions. The index is at 633 nm, from ε∞ in a finite field, with that spectrum's dispersion.", "check_against_measurements": {"summary": "Against measurements on dense films and bulk glasses of oxides and oxynitrides, this method's mean error, and its root-mean-square error in a change, were: density 1% low and 5% (45 cases); Young's modulus 18% low and 21% (29 cases); index 1% high and 3% (34 cases); dielectric constant κ 3% low and 37% (76 cases); Tauc gap 13% low and 23% (31 cases, and 1 with no value). Over amorphous materials of all sorts, they were 1% high and 2% for 50 bond lengths, and 1% high and 13% for 53 coordination numbers. No formation energy or thermal conductivity was compared.", "properties": {"density": {"bar": "met", "least_change_taken_as_resolved": "12%"}, "Young's modulus": {"bar": "missed, with an error in a change of 21% (23% among films), against a bar of 11% and 64% for predicting no change", "least_change_taken_as_resolved": "26%"}, "refractive index": {"bar": "missed, with an error in a change of 4.1% among films, against a bar of 3.5% and 19% for predicting no change", "least_change_taken_as_resolved": "7%"}, "dielectric constant κ": {"bar": "missed, with an error in a change of 37% (45% among films), against a bar of 15% and 90% for predicting no change", "least_change_taken_as_resolved": "57%"}, "Tauc gap": {"bar": "missed, with an error in a change of 23%, against a bar of 9% and 39% for predicting no change", "least_change_taken_as_resolved": "26%"}, "mean bond length": {"bar": "missed, with an error in a change of 2.7% among films, against a bar of 2% and 22% for predicting no change", "least_change_taken_as_resolved": "4%"}, "mean coordination number": {"bar": "missed, with an error in a change of 13% (15% among films), against a bar of 10% and 69% for predicting no change", "least_change_taken_as_resolved": "17%"}}}, "known_limit": "In the comparison with measurements, five of nine films with much La or Zr had a calculated κ of 1.6 to 1.8 times the measured one, though two of LaLuO₃ had a third too little. So a rise in κ that comes from adding either may not be real.", "atoms_in_the_cell": {"Hf": 18, "O": 68, "Zr": 16}, "density_g_per_cm3": 7.613, "youngs_modulus_gpa": 132.422, "mean_coordination": 6.382, "mean_bond_length_angstrom": 2.113, "formation_energy_ev_per_atom": -3.704, "static_dielectric_constant": 21.377, "refractive_index": 2.144, "tauc_gap_ev": 5.222, "bulk_modulus_gpa": 132.426, "shear_modulus_gpa": 49.658, "electronic_dielectric_constant": 4.454, "hse06_gap_between_levels_at_gamma_ev": 5.272, "failures": [], "structure_from_the_learned_potential": {"cubic_cell_side_angstrom": 10.807, "positions_angstrom": {"Hf": [[1.483, 0.715, 9.523], [1.547, 3.16, 2.633], [2.895, 8.029, 5.225], [10.548, 10.348, 5.286], [9.682, 6.148, 3.228], [3.831, 10.58, 0.57], [3.94, 3.264, 0.142], [7.219, 5.895, 1.055], [9.38, 8.419, 0.296], [9.419, 0.702, 8.698], [6.431, 1.872, 2.259], [9.298, 3.538, 0.503], [4.637, 7.437, 1.643], [5.626, 9.833, 5.345], [1.178, 5.271, 5.139], [4.915, 1.339, 7.638], [4.05, 9.101, 8.51], [7.301, 4.568, 6.047]], "O": [[3.084, 4.649, 9.746], [2.798, 1.575, 0.179], [2.355, 8.574, 7.218], [9.274, 0.684, 6.593], [6.702, 0.178, 3.773], [8.348, 1.974, 1.63], [8.5, 3.277, 5.136], [4.405, 10.224, 6.971], [7.318, 8.664, 5.183], [5.396, 4.99, 5.277], [0.283, 7.9, 10.195], [5.721, 4.965, 8.271], [1.577, 6.275, 8.724], [6.017, 8.475, 2.989], [3.86, 1.45, 5.589], [5.49, 3.362, 1.362], [3.456, 2.139, 3.035], [9.053, 2.625, 9.518], [2.658, 7.337, 1.046], [8.735, 9.701, 9.548], [10.253, 8.834, 6.526], [8.088, 9.981, 1.185], [4.345, 7.114, 8.562], [6.129, 2.603, 4.12], [9.925, 6.746, 7.835], [2.757, 6.111, 6.122], [0.12, 6.797, 1.662], [5.11, 2.642, 9.371], [7.295, 1.026, 9.013], [3.843, 7.177, 3.558], [0.062, 2.694, 1.343], [0.333, 4.61, 3.352], [8.36, 7.427, 1.952], [1.347, 7.024, 4.095], [10.072, 5.866, 5.352], [3.867, 9.769, 4.405], [8.463, 4.364, 7.745], [10.591, 9.482, 1.772], [1.221, 0.881, 5.614], [5.637, 0.605, 0.981], [5.044, 8.98, 0.365], [0.339, 10.255, 8.43], [4.87, 0.057, 9.374], [7.296, 6.577, 6.961], [6.206, 8.818, 8.734], [0.447, 2.032, 8.317], [8.723, 4.813, 1.999], [5.517, 6.399, 0.055], [10.542, 0.636, 10.632], [2.193, 3.526, 4.696], [2.713, 9.973, 2.088], [6.461, 2.814, 6.883], [8.005, 7.097, 10.272], [10.616, 4.842, 10.314], [7.806, 6.047, 4.466], [7.519, 4.4, 10.513], [6.495, 0.453, 6.443], [4.877, 7.921, 5.851], [1.372, 9.475, 4.322], [3.675, 3.504, 6.917], [9.554, 8.188, 4.049], [2.892, 1.317, 8.162], [0.9, 1.147, 3.02], [0.851, 4.225, 6.919], [9.213, 0.173, 3.884], [5.832, 5.956, 2.504], [2.431, 4.328, 1.282], [2.6, 9.786, 9.871]], "Zr": [[8.88, 7.407, 5.993], [6.745, 10.211, 10.166], [1.334, 8.317, 2.44], [5.859, 6.843, 4.408], [7.931, 9.217, 3.138], [7.779, 1.456, 5.269], [1.854, 2.382, 6.806], [1.533, 5.981, 10.763], [2.64, 0.455, 4.019], [10.32, 4.859, 8.29], [10.108, 0.719, 1.81], [4.333, 3.245, 4.81], [7.055, 3.217, 8.917], [6.421, 6.794, 8.889], [3.618, 5.348, 7.918], [0.608, 8.208, 8.212]]}}, "structure_relaxed_by_dft": {"cubic_cell_side_angstrom": 10.791, "positions_angstrom": {"Hf": [[1.48, 0.717, 9.498], [1.54, 3.141, 2.629], [2.877, 8.013, 5.223], [10.531, 10.323, 5.263], [9.672, 6.136, 3.232], [3.82, 10.574, 0.558], [3.949, 3.264, 0.145], [7.2, 5.876, 1.068], [9.361, 8.396, 0.292], [9.403, 0.701, 8.675], [6.415, 1.886, 2.258], [9.276, 3.53, 0.488], [4.626, 7.446, 1.662], [5.618, 9.824, 5.324], [1.17, 5.25, 5.129], [4.909, 1.331, 7.626], [4.047, 9.079, 8.484], [7.327, 4.554, 6.011]], "O": [[3.081, 4.64, 9.741], [2.789, 1.581, 0.175], [2.355, 8.55, 7.207], [9.264, 0.664, 6.573], [6.676, 0.201, 3.76], [8.314, 1.973, 1.603], [8.538, 3.256, 5.125], [4.403, 10.213, 6.957], [7.328, 8.686, 5.193], [5.393, 4.985, 5.29], [0.285, 7.883, 10.185], [5.703, 4.949, 8.272], [1.544, 6.227, 8.697], [5.994, 8.484, 3.03], [3.872, 1.436, 5.57], [5.508, 3.405, 1.362], [3.471, 2.135, 3.014], [9.051, 2.64, 9.472], [2.654, 7.312, 1.051], [8.722, 9.683, 9.538], [10.261, 8.818, 6.511], [8.07, 9.969, 1.187], [4.336, 7.089, 8.543], [6.145, 2.634, 4.122], [9.874, 6.759, 7.848], [2.751, 6.089, 6.106], [0.109, 6.786, 1.658], [5.1, 2.633, 9.361], [7.282, 1.032, 8.996], [3.825, 7.156, 3.57], [0.046, 2.693, 1.358], [0.333, 4.601, 3.345], [8.337, 7.421, 1.959], [1.325, 7.001, 4.087], [10.055, 5.86, 5.365], [3.848, 9.739, 4.412], [8.444, 4.391, 7.724], [10.572, 9.468, 1.753], [1.223, 0.865, 5.595], [5.61, 0.635, 0.977], [5.047, 8.98, 0.38], [0.328, 10.233, 8.427], [4.86, 0.055, 9.361], [7.251, 6.57, 6.917], [6.198, 8.797, 8.725], [0.439, 2.009, 8.288], [8.723, 4.813, 1.984], [5.505, 6.415, 0.07], [10.515, 0.662, 10.609], [2.191, 3.503, 4.689], [2.729, 9.94, 2.086], [6.468, 2.814, 6.86], [7.999, 7.067, 10.262], [10.602, 4.831, 10.308], [7.803, 6.042, 4.451], [7.502, 4.397, 10.491], [6.488, 0.448, 6.443], [4.861, 7.924, 5.856], [1.373, 9.445, 4.314], [3.685, 3.477, 6.909], [9.554, 8.185, 4.048], [2.884, 1.304, 8.136], [0.913, 1.125, 3.001], [0.85, 4.208, 6.908], [9.201, 0.173, 3.862], [5.816, 5.969, 2.52], [2.433, 4.321, 1.293], [2.602, 9.772, 9.845]], "Zr": [[8.862, 7.41, 5.994], [6.73, 10.2, 10.153], [1.322, 8.297, 2.432], [5.842, 6.824, 4.432], [7.918, 9.202, 3.134], [7.774, 1.447, 5.26], [1.85, 2.367, 6.778], [1.539, 5.948, 10.758], [2.643, 0.447, 4.005], [10.317, 4.873, 8.283], [10.078, 0.721, 1.802], [4.34, 3.245, 4.811], [7.044, 3.223, 8.888], [6.412, 6.773, 8.876], [3.603, 5.332, 7.899], [0.604, 8.196, 8.204]]}}, "run_times": ["melt and quench on the learned potential PET-MAD-S 1.6 (with VASP's single points, to correct its pressure), 4 runs (102 atoms): 6,492 to 8,487 s each on 4 vCPUs (AMD EPYC, Intel Xeon).", "r²SCAN+rVV10 relaxation in VASP, 6 runs (102 atoms): 265 to 737 s each on 16 vCPUs (AMD EPYC, Intel Xeon).", "r²SCAN response to a field in VASP, 4 runs (102 atoms): 1,062 to 2,627 s each on 16 vCPUs (AMD EPYC, Intel Xeon).", "r²SCAN+rVV10 force constants in VASP, 4 runs (102 atoms): 461 to 598 s each on 16 vCPUs (Intel Xeon).", "r²SCAN+rVV10 elastic constants in VASP, 6 runs (102 atoms): 840 to 8,031 s each on 16 vCPUs (AMD EPYC, Intel Xeon).", "HSE06 levels in VASP, 4 runs (102 atoms): 199 to 221 s each on 16 vCPUs (AMD EPYC).", "r²SCAN optical spectrum in VASP, 4 runs (102 atoms): 927 to 1,144 s each on 16 vCPUs (AMD EPYC).", "melt and quench on the learned potential PET-MAD-S 1.6, 2 runs (102 atoms): 3,666 to 9,513 s each on 4 vCPUs (AMD EPYC, Intel Xeon)."]}